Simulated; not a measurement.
{"formula": "Cu2MoS4", "space_group": "P-42m", "property": "point defect", "of": {"defect": "Tm on Cu's site"}, "method": {"name": "DD-RSH-CAM supercell at one k-point, with the atoms held where r²SCAN+rVV10 left them after a search in PBEsol, and corrected for its size, with the 4f electrons of Tm held in the core, as many as Tm³⁺ has", "program": "VASP 6.6.1, with our DFT code for the band gap and the permittivities, and pydefect 0.10.1 for the correction", "known_error": "This sort of defect wasn't checked systematically, but donors' levels deeper than 0.1 eV were 0.4 eV from measured ones on average, and anion vacancies' 0.2 eV; any level at which the 4f shell of Tm gains or loses an electron is missing, and so is any charge that needs one."}, "notes": ["Charges from +2 to 0 were calculated, in a supercell of 56 atoms whose images lie 10.7 Å apart. There, at one mean-value k-point, away from Γ, VASP relaxed 14 defect structures with PBEsol, and then, with r²SCAN+rVV10, the best at each charge that the defect held. A relaxation stops, often at its first step in the second functional, once it is predicted to gain under 4 meV more in the first or 8 meV in the second, and that gain is counted. One that runs out of steps may have up to 50 meV left. The size correction (after Kumagai and Oba) uses a static permittivity of 5.0 to 7.7 by axis.", "Each charge's spin was chosen at a k-point that splits degenerate levels, and in PBEsol unless another came close there, so a higher one may be the true one. Only the nearest neighbours are listed, so longer bonds may be left out.", "The remaining notes are on the crystal's structure and ground state.", "r²SCAN+rVV10 puts Cu's and Ag's filled d levels too high, so such a compound's gap is typically 0.6 to 1.1 eV too narrow, and can close."], "caution": "Some of these results are doubtful; see the notes after them.", "structure": {"cell": {"a": 5.36, "c": 5.166}, "sites": [["Cu", "2e", 0.5, 0, 0], ["Mo", "1a", 0, 0, 0], ["S", "4n", 0.2404, 0.2404, 0.2494]], "relaxed_in": "r²SCAN+rVV10", "starting_structure": "a calculated one from the Alexandria database"}, "values": {"host_band_gap_eV": 2.27, "stable_charges": [2, 1, 0], "further_charges_may_be_stable": true, "transition_levels": [{"charges": "+2/+1", "above_valence_band_eV": 0.74, "below_conduction_band_eV": 1.52}, {"charges": "+1/0", "above_valence_band_eV": 1.65, "below_conduction_band_eV": 0.62}]}, "ground_state": {"method": "r²SCAN+rVV10", "program": "our DFT code", "energy_above_hull_meV_per_atom": 75, "magnetic_order": "none"}, "notes_on_the_results": {"notes": ["VASP then ran DD-RSH-CAM on three of the defect's structures and on the perfect cell, with the atoms held. Those are the states that were stable in r²SCAN or might become so, and the hybrid hasn't tested any other charge. The valence-band top is the perfect cell's highest level, moved by r²SCAN's step from its k-point to the true top, and the gap of 2.3 eV is DD-RSH-CAM's by our DFT code. DD-RSH-CAM's share of exact exchange falls from 100% at short range to 16% at long range, which is the inverse of the crystal's electronic permittivity, and is half way between at 0.4 Å. Where a band edge is made of d levels whose shell isn't full, DD-RSH-CAM's gap can be far too wide: by 1 to 3 eV in the monoxides from MnO to NiO (Liu et al., 2020, J. Phys.: Condens. Matter 32, 015502). In our tests it is 0.7 eV too wide in TiO₂, whose shell is empty, and in LiCoO₂, whose cobalt has no moment, it is 6.5 eV where HSE06 gives 4.2. In our tests DD-RSH-CAM gives Cu₂O its measured gap, but makes those of CuCl, CuBr and CuI 0.5 to 0.8 eV too wide.", "As the Fermi level rises through the gap, the defect's charge goes from +2 to +1, then 0. (+2/+1) lies 0.74 eV above the valence-band top and 1.52 eV below the conduction-band bottom. (+1/0) lies 1.65 eV above the valence-band top and 0.62 eV below the conduction-band bottom. No negative state was found to be stable in the gap.", "Counting from the valence-band top, the study from r²SCAN+rVV10's energies, in HSE06's gap of 1.8 eV, has (+2/+1) at 0.65 eV; (+1/0) at 1.46 eV. That puts (+2/+1) 1.17 eV and (+1/0) 0.37 eV below HSE06's conduction-band bottom.", "At a charge of +2, it has 5 S at 2.53 to 2.81 Å and 1 Mo at 3.08 Å, where Cu had 4 S at 2.29 Å and 2 Mo at 2.68 Å (of which 1 Mo is now 3.50 Å away and 1 S is now 3.29 Å away), and lies 1.8 Å off the site, and 2 S atoms have moved 0.7 to 0.8 Å off their sites. At a charge of +1, with one unpaired electron and 73% of the atoms' spin on one Mo, it has 6 S at 2.56 to 3.09 Å, 1 Mo at 3.01 Å and 1 Cu at 3.12 Å, where Cu had 4 S at 2.29 Å and 2 Mo at 2.68 Å (of which 1 Mo is now 3.41 Å away), and lies 1.7 Å off the site, and 2 S atoms have moved 0.7 to 0.9 Å off their sites. At a charge of 0, with two unpaired electrons and 74% of the atoms' spin on two Mo, it has 5 S at 2.55 to 2.89 Å and 1 Mo at 3.00 Å, where Cu had 4 S at 2.29 Å and 2 Mo at 2.68 Å (of which 1 Mo is now 3.22 Å away), and lies 1.4 Å off the site, and 2 S atoms have moved 0.8 to 1.0 Å off their sites.", "At a charge of 0, DD-RSH-CAM leaves a force of 0.8 eV/Å, net of any in the perfect cell, on an atom, so that state might gain up to some tenths of an eV by relaxing.", "The 4f electrons of Tm are held in the core, so any band edge, level or trapping that they would bring is left out. No run was made at a negative charge, since the search stops where PBEsol shows no level of the defect's own for more electrons, so such a state isn't ruled out.", "The remaining notes are on the crystal's structure and ground state.", "Another structure of this formula, one built by analogy with a form of Cu₂WS₄, in space group I-42m, lies 7 meV per atom below the crystal."]}, "run_times": {"this_property": ["Our DFT code, r²SCAN DFPT permittivity and Born charges with their ground state (7 atoms, 96 k-points, further k-points of its own for the field's response): 29 s on 4 vCPUs (AMD EPYC).", "Our DFT code, RPA@r²SCAN dielectric matrix at one q-point with its ground state (7 atoms, 4 k-points, 1,332 empty bands, 150 eV screening cutoff): 14 s on 16 vCPUs (AMD EPYC).", "Our DFT code, DD-RSH-CAM single point (7 atoms, 108 k-points): 52 s on 16 vCPUs (Intel Xeon).", "Our DFT code, DD-RSH-CAM's screened stand-in single point with band energies (7 atoms, 108 k-points, bands at 7 k-points): 2.5 min on 16 vCPUs (Intel Xeon).", "Our DFT code, r²SCAN single point, 2 runs (7 atoms): 6 s (54 k-points) and 12 s (250 k-points) on 4 vCPUs (AMD EPYC).", "Our DFT code, r²SCAN single point with band energies, 2 runs (7 atoms, 54 k-points): 8 s (bands at 62 k-points) and 10 s (bands at 24 k-points) on 4 vCPUs (AMD EPYC).", "Our DFT code, HSE06 single point with band energies (7 atoms, 108 k-points, bands at 7 k-points): 61 s on 16 vCPUs (AMD EPYC).", "Our DFT code, r²SCAN single point with band energies (7 atoms, 128 k-points, bands at 4 k-points): 7 s on 4 vCPUs (Intel Xeon).", "Our DFT code, r²SCAN DFPT Γ-point phonons, permittivity and Born charges with their ground state (7 atoms, 96 k-points, further k-points of its own for the field's response): 15 s on 16 vCPUs (AMD EPYC).", "pydefect, finite-size charge corrections, 11 runs: 2 to 3 s each on 4 vCPUs (AMD EPYC), summing to 26 s.", "Its runs, timed or not, include those on the perfect crystal, and the semilocal search for the defect's structures."]}}